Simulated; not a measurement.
{"formula": "ScMo2Al", "space_group": "P4mm", "property": "Bader charges", "method": {"name": "r²SCAN, with Bader's analysis of the density", "program": "our DFT code", "known_error": "In our tests on over 100 crystals, our DFT code's and VASP's mean charges of an element differed by 0.01 e in the median, and by about 0.3 e at most, in perchlorates, where our DFT code's match a calculation with all the electrons."}, "notes": ["Sites are numbered by element in the order of the structure's list, and are given only where an element's atoms differ by 0.05 e or more.", "A Bader charge is not an oxidation state: in a salt it's usually smaller, and in an alloy it also counts how the atoms share the space.", "Our own script averages the atoms' charges, and gives any maximum of the density on a bond between two like atoms of a non-metal or metalloid to those atoms.", "Electrons between the atoms, as in an electride, count as an atom's unless the density has a maximum there."], "values": {"mean_charges_e": {"Sc": 1.35, "Mo": -0.65, "Al": -0.05}, "charges_of_unlike_sites_e": {"Mo1": -0.57, "Mo2": -0.73}, "mean_basin_volumes_Å3": {"Sc": 11.4, "Mo": 19.8, "Al": 16.9}}, "structure": {"cell": {"a": 3.233, "c": 6.499}, "sites": [["Sc", "1a", 0, 0, 0], ["Mo", "1a", 0, 0, 0.4788], ["Mo", "1b", 0.5, 0.5, 0.2654], ["Al", "1b", 0.5, 0.5, 0.7106]], "relaxed_in": "r²SCAN", "starting_structure": "a calculated one from the Alexandria database"}, "ground_state": {"method": "r²SCAN", "program": "our DFT code", "energy_above_hull_meV_per_atom": 56, "magnetic_order": "none"}, "run_times": {"this_property": ["Our DFT code, r²SCAN single point with Bader charges (4 atoms, 3,150 k-points): 20 s on 4 vCPUs (AMD EPYC)."]}}